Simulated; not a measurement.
{"formula": "Ag2ZnCoF6", "space_group": "P2_1/c", "property": "relaxed structure and formation energy", "method": {"name": "r²SCAN+U (U = 2.3 eV on Co)", "program": "dft", "known_error": "On oxides and halides with a U in our tests, it missed measured formation enthalpies by 0.03 eV per atom and volumes by 1% on average. Its competing phases and elements may have used any of our builds. Put on one zero, their energies agreed within 0.13 meV per atom in nine of ten, but about one magnetic run in fifty ended in another state."}, "notes": ["A learned potential took the relaxation's first steps, and DFT finished it. No distortion of lower symmetry was looked for, except any that an order of spins or orbitals brings, so the crystal may be unstable against one.", "The hull is built from a list of measured and predicted phases of these elements, in the same method. Most of those were relaxed by a learned potential and then loosely by DFT, which in a few left the potential's cell as it was.", "The energies of the metals with a U, and of O₂, F₂ and Cl₂, each have a shift that is fitted to measured formation enthalpies.", "In our tests on fluorides of Cr and Co, the method favoured the metal's higher valence by about 0.2 eV per metal atom, which bears on the energy above the hull.", "A label such as F1 counts that element's sites, in the structure's order.", "The formation energy is relative to fcc Ag, hcp Zn, Co's fitted energy and F₂'s fitted energy.", "Our list of phases has no other structure of this formula, so none was compared.", "Its gap is called direct or indirect in the zone of the magnetic cell, which is twice as large as the crystal's primitive cell and folds its bands.", "In our tests on five chlorides and bromides, the gap in r²SCAN with a U was up to 1.5 eV too narrow. We have tested no fluoride, whose gap may be several eV too narrow.", "r²SCAN+U can choose the wrong magnetic order, or give one to a crystal that really has none."], "caution": "Some of these results are doubtful; see the notes after them.", "values": {"formation_energy_eV_per_atom": -1.965, "energy_above_hull_meV_per_atom": 0, "band_gap_eV": 2.05, "gap_is_direct": true, "least_direct_gap_eV": 2.05, "density_g_per_cm3": 6.04, "volume_Å3_per_atom": 12.48, "magnetic_order": "antiferromagnetic", "kind_of_order_is_decided_in_this_method": true, "net_moment_μB_per_formula_unit": 0.0, "dimensions_of_bonding": 3, "is_polar": false, "nearest_neighbours_Å": {"Zn–F": 2.03, "Co–F": 2.04, "Ag–F": 2.4}, "neighbours": {"Ag": "8 F at 2.40 to 2.84 Å [1 more F at 3.14 Å]", "Zn": "6 F at 2.03 Å [ZnF₆ octahedron]", "Co": "6 F (4 at 2.04 and 2 at 2.05 Å) [CoF₆ octahedron]", "F1": "1 Zn at 2.03 Å, 1 Co at 2.04 Å (Zn–F–Co 152°) and 2 Ag at 2.40 and 2.58 Å", "F2": "1 Zn at 2.03 Å, 1 Co at 2.05 Å (Zn–F–Co 154°) and 3 Ag (1 at 2.44, 1 at 2.64 and 1 at 2.84 Å)", "F3": "1 Zn at 2.03 Å, 1 Co at 2.04 Å (Zn–F–Co 156°) and 3 Ag (1 at 2.46, 1 at 2.65 and 1 at 2.84 Å)"}, "shortest_distances_of_other_pairs_Å": {"Ag–Co": 3.29, "Ag–Zn": 3.29, "Ag–Ag": 3.91, "Zn–Co": 3.95}, "lowest_mixture_of_other_formulas": [{"formula": "AgCoF3", "space_group": "C2/c", "share_of_atoms": 0.5, "formation_energy_eV_per_atom": -1.889, "structure_is_from": "our own calculations"}, {"formula": "AgZnF3", "space_group": "R-3c", "share_of_atoms": 0.5, "formation_energy_eV_per_atom": -2.041, "structure_is_by_analogy": true}], "energy_above_that_mixture_meV_per_atom": 0}, "structure": {"cell": {"a": 5.626, "b": 5.623, "c": 9.706, "beta": 125.62}, "sites": [["Ag", "4e", 0.2583, 0.0326, 0.7501], ["Zn", "2a", 0, 0, 0], ["Co", "2d", 0.5, 0, 0.5], ["F", "4e", 0.1641, 0.0183, 0.2489], ["F", "4e", 0.2608, 0.7172, 0.0458], ["F", "4e", 0.3241, 0.217, 0.0427]], "relaxed_in": "r²SCAN+U (U = 2.3 eV on Co)", "before_relaxation": {"source": "a calculated one from the Alexandria database", "space_group": "P2_1/c", "cell": {"a": 5.705, "b": 5.702, "c": 9.879, "beta": 125.19}, "sites": [["Ag", "4e", 0.2572, 0.0318, 0.7508], ["Zn", "2a", 0, 0, 0], ["Co", "2d", 0.5, 0, 0.5], ["F", "4e", 0.1779, 0.0171, 0.2515], ["F", "4e", 0.2473, 0.7077, 0.0389], ["F", "4e", 0.3275, 0.2098, 0.0357]]}}, "notes_on_the_results": {"notes": ["Through its 8 F, Ag shares faces with 1 Zn and 1 Co, edges with 4 Ag, 2 Zn and 2 Co, and corners with 6 Ag, 1 Zn and 1 Co. Through its 6 F, Zn shares faces with 2 Ag, edges with 4 Ag, and corners with 2 Ag and 6 Co. Through its 6 F, Co shares faces with 2 Ag, edges with 4 Ag, and corners with 2 Ag and 6 Zn.", "Occupations of the d shells' natural orbitals, out of 1 for each spin, with U = 2.3 eV on Co: Co, majority 1.00 × 5 and minority 1.00 × 2, 0.09, 0.08, 0.03.", "The electrons with a U may settle in several states, and this is the lowest that a search found in this cell."]}, "run_times": {"relaxation_and_ground_state": ["The learned potential PET-OMat, first guess at the structure, which DFT may not use (20 atoms): 13 s on 4 vCPUs (AMD EPYC).", "r²SCAN+U single point, 6 runs (20 atoms): from 9 s (36 k-points, light settings) to 27 s (36 k-points, spin-polarised) on 4 vCPUs (AMD EPYC), summing to 1.7 min.", "r²SCAN+U single point, 12 runs (spin-polarised): from 10 s (20 atoms, 36 k-points, light settings) to 1.8 min (40 atoms, 96 k-points) on 16 vCPUs (AMD EPYC), summing to 5.7 min.", "r²SCAN+U search for the lowest filling of the orbitals (20 atoms, 12 k-points, spin-polarised, light settings): 2.5 min on 4 vCPUs (AMD EPYC).", "r²SCAN+U search for the lowest filling of the orbitals (40 atoms, 8 k-points, spin-polarised, light settings): 34 s on 16 vCPUs (AMD EPYC).", "r²SCAN+U relaxation (20 atoms, 36 k-points, spin-polarised, 6 steps): 19 s on 16 vCPUs (AMD EPYC).", "r²SCAN+U single point with band energies, 2 runs (40 atoms, 96 k-points, spin-polarised): 76 s (bands at 8 k-points) and 2.2 min (bands at 92 k-points) on 16 vCPUs (AMD EPYC).", "Together these used 3.0 vCPU-hours."]}}